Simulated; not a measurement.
{"property": "XPS core-level shifts at a defect", "host": "zinc-blende GaP", "formula": "GaP", "space_group": "F-43m", "defect": "Te on a site of P next to a vacancy of P", "symbol": "Te_P–v_P(0)", "charge": 0, "series": ["Core-level shifts of Te in zinc-blende GaP", "Core-level shifts of the host's atoms around a guest on a site of P next to a vacancy of P in zinc-blende GaP"], "method": "Every value is calculated by DFT, and not measured, in the plane-wave PAW program VASP 6.6.1. The cell has 216 sites, on a lattice from r²SCAN in our DFT code, with one mean-value k-point, a cutoff of 410 eV, a finer grid for the density than usual and the PAW files Ga_GW, P_GW and Te_GW. The Ga that gets a hole has Ga_d_GW instead, whose d shell is in the valence, both with the hole and without, but not in the relaxation or the table of atoms. The start is the lowest state of this charge in an earlier search of many sites, shapes and spins, in r²SCAN and HSE06. Its relaxation is in the meta-GGA r²SCAN, as a closed shell. That state's bonds, charges and core levels are used to choose at most three atoms, within 5.5 Å of the defect. On that structure, r²SCAN, the screened hybrid HSE06 and the GGA PBEsol give each one's binding energy as the difference of two total energies (ΔSCF), without and with a whole core hole. Its electron leaves the cell, the valence electrons relax, and the atoms and the other core electrons are held. The hole has no spin, and there is no spin–orbit coupling. Such an energy holds a constant of the PAW file, so only its shift is given, from a reference in the same supercell. Our own code aligns each cell with the perfect one by its far atoms' core levels, and takes out the potential of a charged defect's images, as Kumagai and Oba's point charges (Phys. Rev. B 89, 195205) in the crystal's calculated static permittivity. Bader charges are from critic2, with the smooth valence density summed in the whole density's basins, so they can differ from all-electron ones. The warm-ups start from neutral atoms' density, which in a charged cell draws a harmless warning from VASP's mixer (BRMIX).", "definitions": "A positive shift is to a higher binding energy. It's that between two peaks of one sample, with one Fermi level, in the limit of few defects. A defect that moves the Fermi level also moves all the peaks together, which isn't counted. A charged defect's own potential is counted, with no screening by free carriers or by a nearby defect of the other sign. The initial-state part is from the Kohn–Sham core level in the ground state, and the screening part is the rest, which is negative where the electrons screen the hole better than at the reference. The final state is the one that an SCF with a closed shell reached, and there are no satellites, widths or intensities. Few atoms lie beside a dilute defect, so a shift doesn't show that its peak could be seen. A small v is a vacancy.", "lab_check": "This method missed its lab check, whose mark was a mean miss of 25%. On 36 shifts of a host's atom with one or two known bonds changed, r²SCAN's mean miss was 0.63 eV, or 56% of the measured shifts' mean size (59% in HSE06 and 52% in PBEsol). Of the 34 that were measured at 0.3 eV or more, it gave 33 the right sign and 1 almost no shift, but it gave the smaller shift of Si–H in silicon the wrong sign. All are lines of O, C, Si, Ge or As, so no metal's line was checked, and none was measured at a lone defect in a bulk crystal. They are of the same bond at a surface, at an interface or in a film, where its strain, screening and charge differ. Our shift was too large in 13 of the 14 where our defect was charged (mostly O–H), and too small in 15 of the 22 where it was neutral. On 6 shifts between two forms of a guest, mostly in heavily doped or implanted samples, r²SCAN's mean miss was 2.55 eV (89%), with every sign right. Most of that miss is from two shifts in SiO₂ between forms of opposite charge, which it made about 2.5 times too large.", "known_error": "In our tests in r²SCAN, a cell about twice as large moved 35 shifts at 16 charged defects by a mean 0.02 eV (1.5% of their mean size) and at most 0.08, and 12 shifts at 6 neutral ones by a mean 0.04 eV (6%) and at most 0.15, at a deep defect in silicon. A cutoff of 600 eV with harder PAW files for the light elements moved 20 shifts by a mean 0.01 eV (0.7%). Like atoms' core levels in the perfect cells differ by up to 0.04 eV, and mostly by under 0.01, so a shift of under 0.1 eV means little. Searching 61 defects again, with three times the random moves, found a lower state at 7 of their 183 stable charges (4%).", "notes": ["With one k-point, atoms that should be alike beside a deep defect in silicon can differ in their places and shifts, and the most shifted of them is the one given. This host has shown the same error.", "In our tests on a few gas molecules, the frozen core of this PAW file for P made P 2p shifts about 8% larger than all-electron ΔSCF's in PySCF."], "lines": [{"line": "Te 3d", "atom": "Te1", "which": "the defect's own Te", "neighbours_in_r²SCAN": "4 Ga at 2.63 to 2.99 Å", "Bader_charge_in_r²SCAN_e": -0.49, "against": "the line of Te_P(+1) in the same crystal", "shift_eV": {"r²SCAN": -0.5, "HSE06": -0.5, "PBEsol": -0.47}, "agreement_between_methods": "The three methods agree on the sign. They span 0.03 eV, or 6% of their mean size.", "parts_in_r²SCAN_eV": {"initial_state": -0.43, "screening": -0.07}, "alignment_and_images_included_in_r²SCAN_eV": -0.26, "reference_sites_in_r²SCAN": [{"neighbours": "4 Ga at 2.64 Å", "Bader_charge_e": -0.48}]}, {"line": "Ga 2p", "atom": "Ga2", "which": "the Ga whose bonds the defect changes most, or one of several such, which is on or near a site of its own, 1.9 Å from the nearest part of the defect", "neighbours_in_r²SCAN": "2 P at 2.40 Å, 1 Ga at 2.61 Å and 1 Te at 2.99 Å", "Bader_charge_in_r²SCAN_e": 0.5, "against": "the line of Ga in the perfect crystal", "shift_eV": {"r²SCAN": -0.02, "HSE06": 0.03, "PBEsol": -0.03}, "agreement_between_methods": "The three methods agree that it's within 0.1 eV of zero. They span 0.06 eV.", "parts_in_r²SCAN_eV": {"initial_state": 0.06, "screening": -0.08}, "alignment_and_images_included_in_r²SCAN_eV": -0.01, "reference_sites_in_r²SCAN": [{"neighbours": "4 P at 2.36 Å", "Bader_charge_e": 0.8}]}, {"line": "P 2p", "atom": "P17", "which": "of the P at and around the defect, the one with the largest initial-state shift, which is on or near a site of its own, 3.9 Å from the nearest part of the defect", "neighbours_in_r²SCAN": "4 Ga at 2.34 to 2.36 Å", "Bader_charge_in_r²SCAN_e": -0.8, "against": "the line of P in the perfect crystal", "shift_eV": {"r²SCAN": -0.19, "HSE06": -0.19, "PBEsol": -0.18}, "agreement_between_methods": "The three methods agree on the sign. They span 0.01 eV, or 5% of their mean size.", "parts_in_r²SCAN_eV": {"initial_state": -0.14, "screening": -0.05}, "alignment_and_images_included_in_r²SCAN_eV": -0.01, "reference_sites_in_r²SCAN": [{"neighbours": "4 Ga at 2.36 Å", "Bader_charge_e": -0.8}]}], "structure_in_r²SCAN": {"shape": "One Te lies 0.32 Å from a 4-fold site of P, with 4 Ga at 2.63 to 2.99 Å. A 4-fold site of P is empty, 3.56 Å from the Te. Of the host's other atoms, these have drawn together: Ga–Ga from 3.86 to 2.61 Å and Ga–Ga from 3.86 to 2.83 Å.", "largest_force_eV_per_Å": 0.03, "triplet_above_the_closed_shell_at_this_structure_and_k_point_eV": 1.39, "references": {"Te_P(+1)": "One Te lies on a 4-fold site of P, with 4 Ga at 2.64 Å."}, "primitive_cell_Å": ["2.7260 -2.7260 0.0000", "-2.7260 0.0000 -2.7260", "2.7260 2.7260 0.0000"], "supercell_matrix": [[-3, -6, -3], [-3, 0, 3], [-3, 0, -3]], "nearest_image_Å": 16.4}, "run_times": ["r²SCAN relaxation in VASP, with core levels and a triplet's single point, 2 runs (215 to 216 atoms): 816 to 1,582 s each on 16 vCPUs (AMD EPYC).", "r²SCAN relaxation of the perfect cell in VASP, with core levels (216 atoms): 505 s on 16 vCPUs (AMD EPYC).", "r²SCAN single point in VASP, and its Bader charges in critic2, 3 runs (215 to 216 atoms): 739 to 923 s each on 16 vCPUs (AMD EPYC).", "r²SCAN single points without a core hole and with each, in VASP, from a semilocal warm-up, 5 runs (215 to 216 atoms): 791 to 1,283 s each on 16 vCPUs (AMD EPYC, Intel Xeon).", "HSE06 single point without a core hole, in VASP, from a semilocal warm-up, 5 runs (215 to 216 atoms): 1,628 to 2,144 s each on 16 vCPUs (AMD EPYC).", "HSE06 single point with a core hole, in VASP, from a semilocal warm-up, 6 runs (215 to 216 atoms): 1,526 to 2,580 s each on 16 vCPUs (AMD EPYC, Intel Xeon).", "PBEsol single points without a core hole and with each, in VASP, from a semilocal warm-up, 5 runs (215 to 216 atoms): 366 to 754 s each on 16 vCPUs (AMD EPYC, Intel Xeon).", "PBEsol single point without a core hole, in VASP, from a semilocal warm-up (216 atoms): 176 s on 16 vCPUs (Intel Xeon)."]}